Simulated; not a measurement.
{"formula": "TlSe", "space_group": "I4/mcm", "property": "the gap, split-off energies, and Rashba and valley splittings of an insulator", "method": {"name": "a study of the band edges with spin–orbit coupling, starting from the crystal as relaxed in r²SCAN+rVV10", "program": "dft", "settings": {"functional": "r2SCAN"}, "run_in": "r²SCAN with spin–orbit coupling", "as_run": ["The DFT code calculated the crystal again in r²SCAN with spin–orbit coupling, self-consistently and with no atom moved."], "in_general": "The DFT code finds the band edges self-consistently with spin–orbit coupling, on the ground state's structure. A Rashba or other linear coefficient is half the slope at which the spins' branches part, from where time reversal joins them. In r²SCAN, split-off energies lie typically 5% under the measurements in Carrier and Wei (arXiv:cond-mat/0403409). One giant Rashba splitting matches Sakano's photoemission (arXiv:1205.3005). The gaps are too narrow. The DFT code gives the levels and spins. Our own scripts take their differences and slopes, and take the crystal field out of a split-off energy by Hopfield's model."}, "notes": ["The DFT code calculated the crystal again in r²SCAN with spin–orbit coupling, self-consistently and with no atom moved.", "The crystal has an inversion, which with time reversal keeps every level twofold, so no band's spins are split."], "structure": {"cell": {"a": 8.023, "c": 7.027}, "sites": [["Tl", "4a", 0, 0, 0.25], ["Tl", "4b", 0, 0.5, 0.25], ["Se", "8h", 0.1802, 0.6802, 0]], "relaxed_in": "r²SCAN+rVV10", "starting_structure": "a measured one from the Crystallography Open Database"}, "values": {"band_gap_with_spin–orbit_coupling_in_r²SCAN_in_eV": 0.13, "split-off_energy_of_the_valence_edge_in_r²SCAN_in_eV": null, "spin_splitting_at_the_valence_edge_in_r²SCAN_in_meV": 0, "linear_coefficient_of_the_valence_edge's_spin_splitting_in_r²SCAN_in_eV_Å": 0, "share_of_Rashba's_pattern_in_the_valence_edge's_spins_in_r²SCAN_in_%": 0, "share_of_the_valence_edge's_spins_on_one_axis_in_r²SCAN_in_%": null, "overall_share_of_the_valence_edge's_spins_on_one_axis_in_r²SCAN_in_%": null, "split-off_energy_of_the_conduction_edge_in_r²SCAN_in_eV": null, "spin_splitting_at_the_conduction_edge_in_r²SCAN_in_meV": 0, "linear_coefficient_of_the_conduction_edge's_spin_splitting_in_r²SCAN_in_eV_Å": 0, "share_of_Rashba's_pattern_in_the_conduction_edge's_spins_in_r²SCAN_in_%": 0, "share_of_the_conduction_edge's_spins_on_one_axis_in_r²SCAN_in_%": null, "overall_share_of_the_conduction_edge's_spins_on_one_axis_in_r²SCAN_in_%": null, "valley_splitting_of_the_valence_edge_in_r²SCAN_in_meV": 0}, "notes_on_the_results": {"notes": ["Band gap with the coupling: 0.13 eV, indirect, from the zone-boundary point k = (1, 0, 0) to a point near k = (0.5, 0.5, 0.26), against 0.16 eV without it. Here k is in the reciprocal axes of the conventional cell.", "Without the coupling, neither edge is a threefold level that lies clear of the other bands, so no split-off energy is given."]}, "run_times": {"this_calculation": ["r²SCAN single point, 2 runs (8 atoms): 3 s (45 k-points) and 8 s (192 k-points) on 4 vCPUs (AMD EPYC).", "r²SCAN single point with band energies, 5 runs (8 atoms, 5×5×5 k-mesh): from 6 s (bands at 10 k-points) to 12 s (bands at 60 k-points) on 4 vCPUs (AMD EPYC), summing to 38 s.", "r²SCAN+SOC single point with band energies (8 atoms, 4×4×4 k-mesh, with a search for the band edges over many further k-points): 2.0 min on 16 vCPUs (AMD EPYC).", "Together these used 35 vCPU-minutes."]}}